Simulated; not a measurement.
{"formula": "Cd4Te3S", "space_group": "Pmm2", "property": "point defect", "of": {"defect": "Li on Cd's site", "site": ["Cd", "1b", 0, 0.5, 0.0561]}, "method": {"name": "HSE06 supercell at one k-point, with the atoms held where r²SCAN+rVV10 left them after a search in PBEsol, and corrected for its size", "program": "VASP 6.6.1, with our DFT code for the band gap and the permittivities, and pydefect 0.10.1 for the correction", "known_error": "Only two deep acceptors' levels were checked, which were 0.06 and 0.13 eV deeper than measured."}, "notes": ["Only the nearest neighbours are listed, so longer bonds may be left out.", "A shallow level's depth isn't the hybrid's own, since the model takes its mass and permittivity from the study in r²SCAN.", "The remaining notes are on the crystal's structure and ground state.", "Without spin–orbit coupling, a narrow gap in r²SCAN+rVV10 of a compound of Sb, Te, Hg or Tl can be too wide as well as too narrow.", "With spin–orbit coupling a gap in r²SCAN+rVV10 is usually too narrow, so it needn't be nearer the real one than the gap without."], "caution": "The crystal's structure or ground state is in some doubt; see the notes after the results.", "values": {"host_band_gap_eV": 1.35, "stable_charges": [0, -1], "transition_levels": [{"charges": "0/-1", "above_valence_band_eV": 0.04, "below_conduction_band_eV": 1.31, "kind": "shallow acceptor"}]}, "structure": {"cell": {"a": 4.493, "b": 9.017, "c": 6.305}, "sites": [["Cd", "1a", 0, 0, 0], ["Cd", "1b", 0, 0.5, 0.0561], ["Cd", "2h", 0.5, 0.2697, 0.4989], ["Te", "1c", 0.5, 0, 0.2673], ["Te", "2g", 0, 0.2628, 0.7653], ["S", "1d", 0.5, 0.5, 0.2623]], "relaxed_in": "r²SCAN+rVV10", "starting_structure": "a calculated one, made by putting other elements into a structure from the Materials Project or the Crystallography Open Database and relaxing it with the learned potential PET-OMat"}, "ground_state": {"method": "r²SCAN+rVV10", "program": "our DFT code", "energy_above_hull_meV_per_atom": 21, "magnetic_order": "none"}, "notes_on_the_results": {"notes": ["Charges from +1 to −1 were calculated, in a supercell of 48 atoms whose images lie 11.0 Å apart. There, at one mean-value k-point, away from Γ, VASP relaxed twelve defect structures with PBEsol, and then, with r²SCAN+rVV10, the best at each charge that the defect held. A relaxation stops, often at its first step in the second functional, once it is predicted to gain under 4 meV more in the first or 8 meV in the second, and that gain is counted. One that runs out of steps may have up to 50 meV left. The size correction (after Kumagai and Oba) uses a static permittivity of 10.3 to 10.6 by axis. Of three sites it is on the one that is lowest at a charge of −1, by 0.17 and 0.33 eV in PBEsol. Its other charges were started only there, and on another site its levels may differ.", "VASP then ran HSE06 on three of the defect's structures and on the perfect cell, with the atoms held. Those are the states that were stable in r²SCAN or might become so, and the hybrid hasn't tested any other charge. The valence-band top is the perfect cell's highest level, moved by r²SCAN's step from its k-point to the true top, and the gap of 1.3 eV is HSE06's by our DFT code. These values leave out spin–orbit coupling, which narrows the ground state's gap by 0.18 eV.", "As the Fermi level rises through the gap, the defect's charge goes from 0 to −1. (0/−1) is shallow: no deeper state of its hole was found, and a hydrogen-like model with a calculated band mass of 0.35 free-electron masses binds it by roughly 0.044 eV. No positive state was found to be stable in the gap.", "Counting from the valence-band top, the study from r²SCAN+rVV10's energies, in the same gap, has (0/−1) shallow, about 0.044 eV from the valence-band top by a hydrogen-like model.", "At a charge of −1, it has 2 S at 2.54 Å and 2 Te at 2.78 Å, where Cd had 2 S at 2.60 Å and 2 Te at 2.82 Å.", "These further numbers aren't settled. Another state at a charge of 0 isn't counted, since some of the charge is in a band. If it is counted, then by HSE06's own states, at 0 and −1, (0/−1) lies 0.07 eV inside the valence band. The energy of so spread a hole depends on the cell. At its one k-point, the perfect crystal's highest filled level lies 0.33 eV below the valence-band top, and the hole gains up to 0.09 eV by exchange with itself.", "The remaining notes are on the crystal's structure and ground state.", "Another structure of this formula, one from Alexandria in space group Pmn2_1, lies 7 meV per atom below the crystal."]}, "run_times": {"this_property": ["Our DFT code, r²SCAN single point, 2 runs (8 atoms): 12 s (140 k-points) and 21 s (36 k-points) on 4 vCPUs (AMD EPYC).", "Our DFT code, r²SCAN single point with band energies, 4 runs (8 atoms): from 11 s (96 k-points, bands at 4 k-points) to 65 s (96 k-points, bands at 108 k-points) on 4 vCPUs, summing to 2.3 min.", "Our DFT code, HSE06 single point (8 atoms, 72 k-points): 81 s on 16 vCPUs (AMD EPYC).", "Our DFT code, r²SCAN DFPT Γ-point phonons, permittivity and Born charges with their ground state (8 atoms, 96 k-points, 350-point k-mesh for the density and further k-points of its own for the field's response): 9.9 min on 4 vCPUs (Intel Xeon Platinum 8488C).", "pydefect, finite-size charge corrections, 15 runs: 2 to 4 s each on 4 vCPUs (AMD EPYC), summing to 36 s.", "Its runs, timed or not, include those on the perfect crystal, and the semilocal search for the defect's structures."]}}